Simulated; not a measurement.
{"property": "how strain changes a hop's barrier", "host": "fluorite-type CaF2", "formula": "CaF2", "defect": "an interstitial In", "symbol": "In_i", "method": "Plane-wave PAW DFT, in a supercell of 120 sites with one k-point away from Γ, Gaussian smearing of 0.01 eV and no symmetry, at 0 K and without vibrations, dispersion or spin–orbit coupling. The starts are the lowest form and the highest saddle of the lowest path for long-range travel that a search with elastic bands had found in r²SCAN, without strain and with an older build. r²SCAN relaxed the atoms to 0.005 eV/Å without strain, and to 0.01 at each strain of the series. The saddle, to twice those forces, came from a minimum-mode search that tested its curvature and order once but not its ends, and was mostly followed by relaxations across that mode and our own Newton steps along it. HSE06 and PBEsol each moved the atoms again, without strain. Each method has its own lattice and elastic constants, and its cutoff's middle is 570 eV in r²SCAN, 510 eV in HSE06 and 510 eV in PBEsol. Each relaxed cell was searched for lower electronic states. A strained one starts from the unstrained structure and magnetic order, so another form may come lower under strain. Dipoles come from the stress less the perfect supercell's, averaged over the defect's own symmetry. Charged formation energies have Kumagai and Oba's correction, with r²SCAN's static permittivity and its slope in the strain. Their dipoles take the band edge's own slope, in place of the program's estimated offset. A barrier is a plain difference of energies.", "known_error": "This kind missed its check against measurements. The main methods missed five measured migration volumes, all small, by 93% of their mean size on average. Only one was in a host with a gap, germanium, where r²SCAN has the right sign but over twice the size. No saddle's anisotropy was checked. A migration volume can depend on the supercell's size, mostly in oxides and Ge. In r²SCAN a larger supercell changed 13 of 77 migration volumes by over 10% and 0.5 Å³, with a median of 19% among those. Ten of them were among the 32 in oxides, and two among the five in Ge.", "definitions": "Strain and stress are positive in tension. The conventional cell's a lies along x and its b in the plane of x and y, and tensors are listed as xx, yy, zz, yz, xz and xy. The elastic dipole is minus the formation energy's slope in the strain, with the atoms' chemical potentials fixed. The relaxation volume is that energy's slope in the pressure, where 1 Å³ is 6.24 meV/GPa. It's the crystal's change of volume at a fixed number of sites. An atom's listed neighbours are only its nearest, and may leave out bonds that are over about a tenth longer. A charged defect's values depend on where its electrons go, and have the Fermi level tied to the valence band's top unless they name the conduction band. Where a strain splits either edge, dipoles and slopes take its mean. The barrier is the saddle's energy over the lowest form's, which needn't lie beside it, and leaves out the defect's formation. The migration dipole is the saddle's less the mean over the lowest form's orientations, and a positive migration volume means that pressure raises the barrier. Under biaxial strain the crystal is a film on the named plane with a free face, and under uniaxial stress a bar along the named direction with free sides, both by linear elasticity. Slopes are for the printed orientation under each equivalent plane or direction. The series takes at each sign the one that lowers the energy most, as if the defect could turn, and does so for the form and the saddle separately, so it gives the easiest copy of this hop, which needn't be enough for long-range travel. The barrier's slopes hold only while a strain splits the lowest form's orientations by less than kT.", "notes": ["In its lowest form the added In has taken a site of Ca, and the atom between the sites is the Ca that it ousted.", "In the search its energy depended noticeably on the supercell's size.", "Another path's top lay within 0.15 eV of this saddle, and could come lower under strain.", "This charge needn't be the stable one at a given Fermi level."], "host_crystal": {"space_group": "Fm-3m", "a_b_c_Å": {"r²SCAN": [5.438, 5.438, 5.438], "HSE06": [5.468, 5.468, 5.468], "PBEsol": [5.42, 5.42, 5.42]}, "volume_per_atom_Å3": {"r²SCAN": 13.4, "HSE06": 13.62, "PBEsol": 13.27}, "bulk_modulus_GPa": {"r²SCAN": 89, "HSE06": 83, "PBEsol": 86}, "elastic_constants_in_r²SCAN_GPa": {"C11": 172, "C12": 48, "C44": 35}, "band_gap_eV": {"r²SCAN": 8.03, "HSE06": 9.34, "PBEsol": 7.24}, "gap_under_pressure_meV_per_GPa": {"r²SCAN": 67.1, "HSE06": 76.0, "PBEsol": 67.5}}, "lowest_form": {"charge": 1, "net_spin_μB": 0, "structure_in_r²SCAN": {"point_group_within_0.1_Å": "4mm", "in_words": "One In has 4 F at 2.34 Å and 1 Ca at 2.93 Å, and lies 0.40 Å from a site of Ca, which in the perfect crystal has 8 neighbours at a mean 2.35 Å. One Ca lies between the sites, with 8 F at 2.28 to 2.42 Å, 1 In at 2.93 Å and 5 Ca at 3.00 to 3.12 Å. The host's other largest moves are F by 0.32 Å, F by 0.32 Å, F by 0.32 Å and F by 0.32 Å.", "nearest_atoms_Å": ["In 0.00 0.00 -1.47", "Ca 0.00 0.00 1.47", "F -1.49 -1.48 0.56", "F 1.48 1.48 0.56", "F -1.49 1.48 0.56", "F 1.48 -1.48 0.56", "F -1.46 1.46 -2.57", "F -1.45 -1.46 -2.57", "F 1.46 1.45 -2.57", "F 1.46 -1.46 -2.57", "F 1.29 1.30 3.03", "F 1.29 -1.29 3.03", "F -1.30 1.30 3.04", "F -1.30 -1.29 3.04", "Ca 0.00 -2.99 1.67", "Ca 2.99 0.00 1.67", "Ca -3.00 0.00 1.68", "Ca -0.01 2.99 1.68", "Ca -0.01 0.00 4.59"]}, "Bader_charges_and_volumes_in_r²SCAN": "In +0.95 e and 21.7 Å³; Ca +1.58 e and 10.4 Å³; the perfect host's Ca +1.69 e and 11.3 Å³; the perfect host's F -0.85 e and 14.4 Å³", "elastic_dipole_eV": {"r²SCAN": [16.5, 16.5, 18.8, 0.0, 0.0, 0.0], "HSE06": [16.2, 16.2, 18.3, 0.0, 0.0, 0.0], "PBEsol": [16.3, 16.3, 17.8, 0.0, 0.0, 0.0]}, "relaxation_volume_Å3": {"r²SCAN": 31.0, "HSE06": 32.5, "PBEsol": 31.1}, "relaxation_volume_with_the_Fermi_level_at_the_conduction_band_Å3": {"r²SCAN": 41.7, "HSE06": 44.7, "PBEsol": 41.9}}, "saddle": {"charge": 1, "net_spin_μB": 0, "structure_in_r²SCAN": {"point_group_within_0.1_Å": "1", "in_words": "One In has 2 F at 2.20 to 2.21 Å, 2 F at 2.52 to 2.60 Å, 2 Ca at 2.76 to 2.77 Å and 1 Ca at 2.92 Å, and lies 0.78 Å from a site of F, which in the perfect crystal has 4 neighbours at a mean 2.35 Å. One F lies between the sites, with 1 In at 2.20 Å, 6 F at 2.45 to 2.61 Å and 1 Ca at 2.62 Å. The host's other largest moves are Ca by 0.73 Å, Ca by 0.66 Å, F by 0.40 Å and F by 0.39 Å.", "nearest_atoms_Å": ["F -0.76 -0.75 -0.28", "In 0.76 0.75 0.28", "F 0.85 0.28 -1.89", "F -2.23 0.71 1.03", "F 0.74 -2.23 1.00", "F 3.14 0.31 0.97", "F -2.25 -2.34 1.03", "F -2.23 0.65 -1.88", "F 0.29 3.22 0.92", "F -2.21 -2.29 -1.81", "Ca -0.96 -1.01 2.33", "Ca 2.22 -1.43 -0.63", "Ca -1.44 2.22 -0.51", "Ca 2.04 1.96 2.60", "F 3.45 -2.53 -1.96"]}, "Bader_charges_and_volumes_in_r²SCAN": "In +0.87 e and 21.0 Å³; F -0.81 e and 11.6 Å³", "elastic_dipole_eV": {"r²SCAN": [18.7, 18.5, 14.1, 1.7, -0.2, -7.6], "HSE06": [18.9, 18.8, 13.9, 1.3, 0.0, -7.7], "PBEsol": [18.0, 17.7, 13.7, 1.6, 0.1, -6.7]}, "relaxation_volume_Å3": {"r²SCAN": 30.6, "HSE06": 33.0, "PBEsol": 30.5}, "relaxation_volume_with_the_Fermi_level_at_the_conduction_band_Å3": {"r²SCAN": 41.4, "HSE06": 45.2, "PBEsol": 41.3}}, "hop": {"largest_moves_between_its_ends": "F by (-1.4, -1.4, -1.6) Å and In by (-1.7, -1.7, 1.0) Å", "barrier_eV": {"r²SCAN": 1.67, "HSE06": 1.71, "PBEsol": 1.61}, "migration_dipole_eV": {"r²SCAN": [1.4, 1.1, -3.2, 1.7, -0.2, -7.6], "HSE06": [1.9, 1.8, -3.1, 1.3, 0.0, -7.7], "PBEsol": [1.2, 0.8, -3.1, 1.6, 0.1, -6.7]}, "migration_volume_Å3": {"r²SCAN": -0.4, "HSE06": 0.5, "PBEsol": -0.7}, "slopes_of_the_barrier": {"meV_per_%_of_biaxial_strain": {"(0 0 1)": {"r²SCAN": -44, "HSE06": -54, "PBEsol": -38}, "(0 1 0)": {"r²SCAN": 25, "HSE06": 21, "PBEsol": 24}, "(1 0 0)": {"r²SCAN": 29, "HSE06": 22, "PBEsol": 30}}, "meV_per_%_of_strain_under_uniaxial_stress": {"[1 1 0]": {"r²SCAN": 100, "HSE06": 100, "PBEsol": 89}, "[1 -1 0]": {"r²SCAN": -123, "HSE06": -128, "PBEsol": -109}, "[1 0 -1]": {"r²SCAN": 3, "HSE06": 5, "PBEsol": 7}, "[0 1 1]": {"r²SCAN": -17, "HSE06": -13, "PBEsol": -16}, "[1 0 1]": {"r²SCAN": 10, "HSE06": 6, "PBEsol": 5}, "[0 1 -1]": {"r²SCAN": 32, "HSE06": 25, "PBEsol": 31}}}, "classical_rates_with_an_assumed_prefactor_of_1e13_per_s": {"at_400_°C": {"log10_of_hops_per_s": {"r²SCAN": 0.5, "HSE06": 0.2, "PBEsol": 1.0}, "factor_at_1_GPa_of_pressure": {"r²SCAN": 1.0, "HSE06": 0.95, "PBEsol": 1.1}, "range_of_the_methods_in_decades": 0.8}}}, "agreement_of_the_methods": "Each of the defect's volumes and slopes has 3 methods. Of the 13 that aren't close to zero, they differ on the sign of 1 (the migration volume), and their range is a median 16% of the largest size.", "series_in_r²SCAN": {"hydrostatic_pressure": {"volume_change_%": [-1.5, 0.0, 1.5], "pressure_GPa": [1.39, 0.0, -1.29], "lowest_form": {"mean_distance_from_In_to_its_4_nearest_F_Å": [2.327, 2.34, 2.353]}, "saddle": {"mean_distance_from_In_to_its_2_nearest_F_Å": [2.207, 2.208, 2.209]}, "barrier_eV": [1.666, 1.671, 1.673]}, "biaxial_strain_on_(0 0 1)_unless_another_is_named": {"strain_%": [-2.0, -1.0, 0.0, 1.0, 2.0], "stress_GPa": [-4.1, -1.99, 0.0, 1.87, 3.64], "volume_change_per_unit_strain": 1.44, "lowest_form": {"plane": ["(0 0 1)", "(0 0 1)", null, "(0 1 0)", "(0 1 0)"], "mean_distance_from_In_to_its_4_nearest_F_Å": [2.309, 2.325, 2.34, 2.351, 2.361]}, "saddle": {"plane": ["(1 0 0)", "(1 0 0)", null, "(0 0 1)", "(0 0 1)"], "mean_distance_from_In_to_its_2_nearest_F_Å": [2.199, 2.207, 2.208, 2.198, 2.188]}, "barrier_eV": [1.614, 1.653, 1.671, 1.631, 1.575]}, "uniaxial_stress_along_[1 1 0]_unless_another_is_named": {"strain_%": [-1.0, 0.0, 1.0], "stress_GPa": [-1.04, 0.0, 1.02], "volume_change_per_unit_strain": 0.38, "lowest_form": {"direction": ["[1 1 0]", null, "[1 0 -1]"], "mean_distance_from_In_to_its_4_nearest_F_Å": [2.336, 2.34, 2.343]}, "saddle": {"direction": ["[1 1 0]", null, "[1 -1 0]"], "mean_distance_from_In_to_its_2_nearest_F_Å": [2.195, 2.208, 2.19]}, "barrier_eV": [1.577, 1.671, 1.55]}}, "run_times": ["r²SCAN relaxation and search for lower states of the perfect supercell, in the DFT code (120 atoms): 142 s on 8 vCPUs (AMD EPYC).", "r²SCAN relaxation and search for lower states, in the DFT code (121 atoms): 142 s on 8 vCPUs (AMD EPYC 9755).", "r²SCAN relaxations and searches for lower states under strain of the perfect supercell, in the DFT code, 7 runs (120 atoms): 189 to 493 s each on 8 vCPUs (AMD EPYC, Intel Xeon).", "r²SCAN relaxations and searches for lower states under strain, in the DFT code (121 atoms): 1,102 s on 8 vCPUs (AMD EPYC 9755).", "r²SCAN saddle search and search for lower states, in the DFT code (121 atoms): 623 s on 8 vCPUs (AMD EPYC 9755).", "r²SCAN saddle searches and searches for lower states under strain, in the DFT code (121 atoms): 1,288 s on 8 vCPUs (AMD EPYC 9755).", "HSE06 relaxation and search for lower states of the perfect supercell, in the DFT code (120 atoms): 22 s on one H200.", "HSE06 relaxation and search for lower states, in the DFT code (121 atoms): 24 s on one H100.", "HSE06 saddle search and search for lower states, in the DFT code (121 atoms): 27 s on one H100.", "PBEsol relaxation and search for lower states of the perfect supercell, in the DFT code (120 atoms): 75 s on 8 vCPUs (AMD EPYC).", "PBEsol relaxation and search for lower states, in the DFT code (121 atoms): 97 s on 8 vCPUs (AMD EPYC 9755).", "PBEsol saddle search and search for lower states, in the DFT code (121 atoms): 128 s on 8 vCPUs (AMD EPYC 9755)."]}